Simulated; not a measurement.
{"formula": "Sr2SnSe3F2", "space_group": "Pnma", "property": "phonon spectrum", "method": {"name": "harmonic phonons by finite displacements in r²SCAN", "program": "The DFT code for the forces and phonopy 4.13 for the interpolation, with our own scripts for the force constants and sums", "known_error": "In our tests of r²SCAN on insulators without moments, the highest optical frequency at Γ, without any longitudinal shift, was typically 1.3% from the measured one (91 crystals) and the entropy at 298 K 1.2% (62), with nine in ten within about 6 and 4%, but one soft polar mode was 30% too low."}, "notes": ["The force constants are from frozen waves at 8 distinct wavevectors, on a superlattice that is at least 12 Å across.", "The LO–TO splitting is from Born charges and ε∞ found by perturbation theory with r²SCAN.", "The sums over the modes are given whether or not the crystal survives to each temperature, and leave out anharmonicity and thermal expansion.", "An instability between the calculated wavevectors could be missed, as could a weak one to a uniform strain.", "The Debye temperature is that of a Debye spectrum with the same mean frequency, and can lie far from the usual one, which rests on the sound waves.", "The dispersion's lines are in the reciprocal axes of the conventional cell, and run from Γ up to the wave that doubles the primitive cell. A point with * is interpolated, which is least sure for the lowest branches, and can make a real mode imaginary. At ζ = 0 the longitudinal modes have their shift for that direction. Only the lowest and the highest modes are listed, and … stands for the rest.", "Wavevectors q are in the reciprocal axes of the conventional cell.", "The values leave out spin–orbit coupling.", "The remaining notes are on the crystal's structure and ground state.", "The gap in r²SCAN is typically 20 to 30% too narrow, by our tests.", "With spin–orbit coupling a gap in r²SCAN is usually too narrow, so it needn't be nearer the real one than the gap without."], "caution": "The crystal's structure or ground state is in some doubt; see the notes after the results.", "structure": {"cell": {"a": 6.154, "b": 19.469, "c": 6.141}, "sites": [["Sr", "8d", 0.2458, 0.0688, 0.0042], ["Sn", "4c", 0.3517, 0.25, 0.4205], ["Se", "4c", 0.263, 0.25, 0.009], ["Se", "8d", 0.2418, 0.1301, 0.5122], ["F", "8d", 0.0013, 0.0007, 0.7465]], "relaxed_in": "r²SCAN", "starting_structure": "a measured one from the Crystallography Open Database"}, "values": {"has_imaginary_modes": false, "highest_frequency_cm-1": 341, "optical_frequencies_at_gamma_cm-1": [36, 38, 38, 40, 51, 58, 60, 62, 64, 64, 66, 68, 72, 73, 74, 76, 81, 84, 84, 85, 85, 86, 93, 93, 95, 95, 95, 97, 97, 101, 105, 108, 109, 111, 112, 112, 113, 114, 117, 122, 125, 126, 127, 128, 129, 129, 130, 141, 144, 159, 159, 160, 161, 171, 171, 172, 172, 190, 190, 192, 192, 199, 199, 202, 202, 210, 210, 212, 212, 221, 221, 223, 223, 223, 224, 232, 232, 233, 238, 238, 243, 243, 245, 245, 256, 256, 282, 282, 288, 288, 288, 306, 341], "frequencies_at_zone_boundary_cm-1": {"q = (0, 1/2, 0)": [19, 19, 20, 20, 33, 33, 51, 51, 53, 53, 64, 64, 69, 69, 70, 70, 70, 70, 83, 83, 84, 84, 85, 85, 93, 93, 94, 94, 95, 95, 101, 101, 102, 102, 110, 110, 112, 112, 112, 112, 114, 114, 125, 125, 126, 126, 127, 127, 130, 130, 143, 143, 159, 159, 160, 160, 171, 171, 172, 172, 190, 190, 192, 192, 199, 199, 202, 202, 210, 210, 212, 212, 221, 221, 223, 223, 224, 224, 233, 233, 238, 238, 243, 243, 245, 245, 256, 256, 282, 282, 288, 288, 288, 288, 341, 341], "q = (0, 0, 1/2)": [41, 41, 42, 42, 51, 51, 53, 53, 62, 62, 68, 68, 68, 68, 73, 73, 75, 75, 84, 84, 85, 85, 89, 89, 95, 95, 96, 96, 100, 100, 104, 104, 106, 106, 109, 109, 112, 112, 112, 112, 119, 119, 119, 119, 128, 128, 130, 130, 140, 140, 142, 142, 143, 143, 145, 145, 183, 183, 183, 183, 199, 199, 202, 202, 204, 204, 212, 212, 213, 213, 214, 214, 222, 222, 222, 222, 224, 224, 225, 225, 240, 240, 243, 243, 255, 255, 262, 262, 262, 262, 271, 271, 282, 282, 287, 287], "q = (0, 1/2, 1/2)": [41, 41, 43, 43, 52, 52, 52, 52, 63, 63, 66, 66, 70, 70, 72, 72, 78, 78, 80, 80, 86, 86, 88, 88, 96, 96, 97, 97, 99, 99, 104, 104, 107, 107, 108, 108, 112, 112, 113, 113, 116, 116, 121, 121, 128, 128, 129, 129, 141, 141, 142, 142, 144, 144, 145, 145, 183, 183, 183, 183, 200, 200, 201, 201, 204, 204, 212, 212, 213, 213, 214, 214, 221, 221, 222, 222, 222, 222, 232, 232, 235, 235, 244, 244, 260, 260, 261, 261, 263, 263, 266, 266, 284, 284, 287, 287], "q = (1/2, 0, 1/2)": [45, 45, 46, 46, 62, 62, 62, 62, 72, 72, 76, 76, 78, 78, 79, 79, 82, 82, 87, 87, 92, 92, 93, 93, 93, 93, 93, 93, 97, 97, 97, 97, 99, 99, 101, 101, 102, 102, 102, 102, 118, 118, 119, 119, 121, 121, 121, 121, 149, 149, 150, 150, 153, 153, 154, 154, 199, 199, 201, 201, 206, 206, 207, 207, 214, 214, 214, 214, 217, 217, 219, 219, 220, 220, 223, 223, 233, 233, 236, 236, 243, 243, 244, 244, 245, 245, 245, 245, 254, 254, 256, 256, 281, 281, 281, 281], "q = (1/2, 1/2, 1/2)": [46, 46, 46, 46, 62, 62, 62, 62, 74, 74, 74, 74, 79, 79, 79, 79, 85, 85, 85, 85, 90, 90, 90, 90, 93, 93, 93, 93, 97, 97, 97, 97, 101, 101, 101, 101, 103, 103, 103, 103, 119, 119, 119, 119, 121, 121, 121, 121, 149, 149, 149, 149, 154, 154, 154, 154, 200, 200, 200, 200, 206, 206, 206, 206, 214, 214, 214, 214, 218, 218, 218, 218, 222, 222, 222, 222, 234, 234, 234, 234, 243, 243, 243, 243, 246, 246, 246, 246, 254, 254, 254, 254, 281, 281, 281, 281], "q = (1/2, 0, 0)": [46, 46, 48, 48, 49, 49, 54, 54, 62, 62, 66, 66, 68, 68, 76, 76, 77, 77, 81, 81, 84, 84, 90, 90, 96, 96, 96, 96, 100, 100, 102, 102, 105, 105, 109, 109, 111, 111, 114, 114, 117, 117, 121, 121, 126, 126, 126, 126, 141, 141, 143, 143, 144, 144, 144, 144, 183, 183, 183, 183, 200, 200, 203, 203, 204, 204, 208, 208, 213, 213, 213, 213, 222, 222, 222, 222, 225, 225, 236, 236, 238, 238, 238, 238, 257, 257, 264, 264, 264, 264, 271, 271, 283, 283, 287, 287], "q = (1/2, 1/2, 0)": [47, 47, 47, 47, 51, 51, 51, 51, 64, 64, 64, 64, 71, 71, 71, 71, 81, 81, 81, 81, 86, 86, 86, 86, 96, 96, 96, 96, 101, 101, 101, 101, 108, 108, 108, 108, 112, 112, 112, 112, 118, 118, 118, 118, 127, 127, 127, 127, 141, 141, 141, 141, 144, 144, 144, 144, 183, 183, 183, 183, 202, 202, 202, 202, 205, 205, 205, 205, 213, 213, 213, 213, 222, 222, 222, 222, 231, 231, 231, 231, 238, 238, 238, 238, 263, 263, 263, 263, 265, 265, 265, 265, 286, 286, 286, 286]}, "dispersion_cm-1": {"(ζ, 0, 0)": {"ζ = 0": [0, 0, 0, 36, 38, 38, 40, 51, 58, 60, 62, 64, 64, 66, 68, 72, 73, "…", 288, 288, 288, 306, 341], "ζ = 1/4*": [26, 29, 38, 43, 43, 44, 50, 53, 54, 63, 63, 67, 68, 69, 69, "…", 283, 287, 288, 296, 297], "ζ = 1/2": [46, 46, 48, 48, 49, 49, 54, 54, 62, 62, 66, 66, 68, 68, 76, 76, 77, 77, 81, 81, 84, 84, 90, 90, 96, 96, 96, 96, 100, 100, 102, 102, "…", 264, 264, 264, 264, 271, 271, 283, 283, 287, 287]}, "(0, ζ, 0)": {"ζ = 0": [0, 0, 0, 36, 38, 38, 40, 51, 58, 59, 62, 64, 66, 68, 70, 72, 73, "…", 288, 288, 288, 341, 341], "ζ = 1/4*": [10, 10, 17, 29, 30, 45, 46, 47, 55, 57, 63, 64, 67, 69, 70, "…", 288, 288, 288, 288, 341, 341], "ζ = 1/2": [19, 19, 20, 20, 33, 33, 51, 51, 53, 53, 64, 64, 69, 69, 70, 70, 70, 70, 83, 83, 84, 84, 85, 85, 93, 93, 94, 94, 95, 95, "…", 256, 256, 281, 281, 288, 288, 288, 288, 341, 341]}, "(0, 0, ζ)": {"ζ = 0": [0, 0, 0, 36, 38, 38, 40, 51, 58, 59, 62, 64, 64, 66, 68, 72, 73, "…", 288, 288, 288, 306, 341], "ζ = 1/4*": [25, 29, 40, 41, 42, 45, 47, 56, 58, 61, 62, 63, 67, 67, 71, "…", 283, 287, 288, 297, 298], "ζ = 1/2": [41, 41, 43, 43, 51, 51, 53, 53, 62, 62, 68, 68, 68, 68, 73, 73, 75, 75, 84, 84, 85, 85, 89, 89, 95, 95, 96, 96, 100, 100, 104, 104, "…", 262, 262, 262, 262, 271, 271, 282, 282, 287, 287]}}, "density_of_states": {"bin_width_cm-1": 20, "percent_of_modes": [0, 2, 7, 10, 14, 13, 7, 6, 1, 5, 10, 12, 6, 3, 4, 0, 0]}, "mean_frequency_cm-1": 152, "mean_frequency_by_element_cm-1": {"Sr": 115, "Sn": 146, "Se": 132, "F": 222}, "debye_temperature_of_the_mean_frequency_K": 292, "widest_gap_cm-1": 10, "branch_groups": [{"branches": 56, "range_cm-1": [0, 161], "kinetic_energy_percent": {"Se": 45, "Sr": 40, "Sn": 12}}, {"branches": 40, "range_cm-1": [171, 341], "kinetic_energy_percent": {"F": 56, "Se": 28, "Sn": 13}}], "zero_point_energy_meV_per_atom": 28.3, "vibrational_free_energy_meV_per_atom": {"50 K": 27, "100 K": 23, "200 K": 1, "298 K": -32, "600 K": -177, "1000 K": -428}, "vibrational_entropy_J_per_K_mol_atoms": {"50 K": 4.9, "100 K": 13.8, "200 K": 27.6, "298 K": 36.7, "600 K": 53.7, "1000 K": 66.3}, "isochoric_heat_capacity_J_per_K_mol_atoms": {"50 K": 8.8, "100 K": 16.8, "200 K": 22.2, "298 K": 23.6, "600 K": 24.6, "1000 K": 24.8}, "isochoric_specific_heat_at_298_K_J_per_g_K": 0.332, "mean_on_site_force_constant_N_per_m": {"Sr": 77, "Sn": 203, "Se": 104, "F": 57}, "rms_displacement_along_one_axis_at_298_K_Å": {"Sr": 0.102, "Sn": 0.101, "Se": 0.116, "F": 0.111}, "rms_displacement_along_one_axis_at_0_K_Å": {"Sr": 0.044, "Sn": 0.039, "Se": 0.047, "F": 0.066}, "rms_displacement_by_axis_at_298_K_Å": {"Sr": {"a": 0.098, "b": 0.109, "c": 0.096}, "Sn": {"a": 0.101, "b": 0.093, "c": 0.107}, "Se": {"a": 0.107, "b": 0.131, "c": 0.108}, "F": {"a": 0.113, "b": 0.108, "c": 0.111}}}, "ground_state": {"method": "r²SCAN", "program": "dft", "energy_above_hull_meV_per_atom": 0, "magnetic_order": "none"}, "notes_on_the_results": {"notes": ["The optical frequencies at Γ are without the shift of the longitudinal modes, which takes none above the highest.", "The zone's boundary is listed only where a wave doubles the cell. The softest mode there has 42% of its kinetic energy on Se, 31% on Sr and 20% on Sn, and moves the atoms mostly along c.", "The remaining notes are on the crystal's structure and ground state.", "The ground state's band edges weren't searched for again with spin–orbit coupling, so its gap with that may be too wide."]}, "run_times": {"this_property": ["r²SCAN single point, 115 runs: from 33 s (32 atoms, 64 k-points) to 3.7 min (64 atoms, 32 k-points) on 16 vCPUs, summing to 2.9 h.", "r²SCAN DFPT permittivity and Born charges with their ground state (32 atoms, 18 k-points, further k-points of its own for the field's response): 1.9 min on 16 vCPUs (AMD EPYC).", "phonopy, phonon spectrum and thermal properties from given force constants (32 atoms): 6 s on 4 vCPUs (AMD EPYC).", "phonopy, phonon density of states from given force constants (32 atoms): 3 s on 4 vCPUs (AMD EPYC).", "phonopy, phonon dispersion from given force constants (32 atoms): 2 s on 4 vCPUs (AMD EPYC).", "Together these used 47 vCPU-hours."]}}